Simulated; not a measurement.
{"formula": "MnSiN2", "space_group": "Pna2_1", "property": "lattice thermal conductivity", "of": {"temperature_K": 600}, "method": {"name": "the phonons' Boltzmann equation with three-phonon, four-phonon and isotope scattering but none by spins, and wave-like tunnelling between branches, on forces from r²SCAN", "program": "The DFT code, phono3py 4.13 and FourPhonon 1.3, with our own scripts for the force constants", "known_error": "In our test of r²SCAN near 300 K on 44 crystals that are bonded in three dimensions, it lay typically 13% above single crystals' measured values and 50% above polycrystals', and one in ten was off by a factor of 2. None of those was a metal or a magnet, or held hydrogen."}, "notes": ["The crystal is taken as perfectly ordered, and any mixing of its elements on one kind of site, as in a solid solution, would usually lower the conductivity, and greatly if their masses differ widely.", "The conductivity is a mean over directions, for the perfect lattice as it is at 0 K, whether or not that survives to this temperature.", "The force constants were fitted to the forces in 86 randomly displaced supercells, with Born charges found by perturbation theory with PBEsol+U, on the crystal as relaxed in that, with a U of 3.9 eV on Mn.", "The forces are those of the antiferromagnetic state that was calculated, at 0 K. Heat that the spins carry is left out, and so is their scattering of phonons. That scattering would lower the lattice's part, above all where the spins are disordered. In our test at 300 K, MnF₂, MnO and MnTe, and NiO and Fe₂O₃ with a U, came out at 0.7 to 1.4 times their measured conductivities, but Cr₂O₃ at 3.4 times.", "The strongest bonds set the cubic forces' share, which says little of a loosely held atom.", "The carriers' medians are weighted by the heat that each mode carries, and that of the free path needn't be the product of the other two. These medians follow whichever modes still carry the heat, so more scattering can raise them.", "Branches are counted from the lowest at each wavevector.", "The phonons' mesh has 441 wavevectors, and a listed mode's share of the heat is that of all its equivalent wavevectors together. The modes nearest Γ also stand for the longer waves that the mesh misses, so their shares, and those of the lowest frequencies, depend on the mesh.", "Tunnelling between branches is in the conductivity, and is left out of the shares of the heat and of the medians.", "The grains' walls are taken to scatter every phonon. The values by axis within one grain have the bulk crystal's tunnelling.", "The heat capacity and the diffusivity too are the vibrations' alone.", "Wavevectors q are in the reciprocal axes of the conventional cell.", "The remaining notes are on the crystal's structure and ground state.", "A real form can lie above another if it is made at high pressure or temperature. DFT can also misrank two forms, as r²SCAN puts rutile above anatase, and hcp Co above bcc.", "r²SCAN can choose the wrong magnetic order, or give one to a crystal that really has none."], "caution": "The crystal's structure or ground state is in some doubt; see the notes after the results.", "values": {"conductivity_W_per_m_K": 17, "conductivity_by_axis_W_per_m_K": {"a": 17, "b": 16, "c": 17}, "isotopically_pure_conductivity_W_per_m_K": 17, "conductivity_in_100_nm_grains_W_per_m_K": 7.4, "conductivity_by_axis_within_one_100_nm_grain_W_per_m_K": {"a": 7.3, "b": 7.6, "c": 7.4}, "frequency_below_which_heat_is_carried_in_100_nm_grains_cm-1": {"50%": 101, "90%": 370}, "percent_of_heat_by_the_lowest_three_branches_in_100_nm_grains": 75, "lattice_thermal_diffusivity_mm2_per_s": 5.0, "isochoric_heat_capacity_MJ_per_m3_K": 3.38, "heat_carriers": {"median_free_path_nm": 160, "median_speed_km_per_s": 4.3, "median_lifetime_ps": 31, "percent_of_heat_capacity_that_carries_half_the_heat": 0.35}, "frequency_below_which_heat_is_carried_cm-1": {"50%": 75, "90%": 148}, "percent_of_heat_by_frequency_cm-1": {"0 to 50": 19, "50 to 100": 56, "100 to 150": 16, "150 to 200": 3, "200 to 250": 0, "250 to 300": 0, "300 to 350": 2, "over 350": 5}, "percent_of_heat_by_branch": {"1": 37, "2": 29, "3": 23, "4": 1, "5": 0, "6": 0, "7 to 48": 9}, "modes_that_carry_the_most_heat": [{"branch": 3, "at": "q = (1/7, 0, 0)", "equivalent_wavevectors": 2, "frequency_cm-1": 75, "speed_km_per_s": 7.8, "lifetime_ps": 44, "percent_of_heat": 3.9}, {"branch": 1, "at": "q = (1/7, 1/7, 1/9)", "equivalent_wavevectors": 8, "frequency_cm-1": 62, "speed_km_per_s": 4.3, "lifetime_ps": 52, "percent_of_heat": 3.6}, {"branch": 1, "at": "q = (0, 0, 1/9)", "equivalent_wavevectors": 2, "frequency_cm-1": 30, "speed_km_per_s": 4.1, "lifetime_ps": 190, "percent_of_heat": 3.4}, {"branch": 3, "at": "q = (1/7, 0, 1/9)", "equivalent_wavevectors": 4, "frequency_cm-1": 94, "speed_km_per_s": 7.6, "lifetime_ps": 26, "percent_of_heat": 3.3}, {"branch": 3, "at": "q = (0, 1/7, 0)", "equivalent_wavevectors": 2, "frequency_cm-1": 63, "speed_km_per_s": 8.4, "lifetime_ps": 41, "percent_of_heat": 3.1}, {"branch": 3, "at": "q = (0, 0, 1/9)", "equivalent_wavevectors": 2, "frequency_cm-1": 68, "speed_km_per_s": 8.9, "lifetime_ps": 35, "percent_of_heat": 3.0}, {"branch": 3, "at": "q = (0, 1/7, 1/9)", "equivalent_wavevectors": 4, "frequency_cm-1": 89, "speed_km_per_s": 8.1, "lifetime_ps": 22, "percent_of_heat": 2.9}, {"branch": 1, "at": "q = (1/7, 0, 0)", "equivalent_wavevectors": 2, "frequency_cm-1": 39, "speed_km_per_s": 4.3, "lifetime_ps": 100, "percent_of_heat": 2.8}], "heat_capacity_weighted_anharmonic_linewidth_percent_of_frequency": 1.4, "cubic_forces_at_classical_thermal_displacements_percent_of_harmonic": 19, "four_phonon_percent_of_heat_carrying_phonons_scattering": 9, "tunnelling_percent_of_conductivity": 2}, "structure": {"cell": {"a": 5.234, "b": 6.446, "c": 5.074}, "sites": [["Mn", "4a", 0.077, 0.1252, 0], ["Si", "4a", 0.0692, 0.6249, 0.0028], ["N", "4a", 0.0511, 0.5926, 0.3441], ["N", "4a", 0.1112, 0.1579, 0.413]], "relaxed_in": "r²SCAN", "starting_structure": "a measured one from the Crystallography Open Database"}, "ground_state": {"method": "r²SCAN", "program": "dft", "energy_above_hull_meV_per_atom": 7, "magnetic_order": "antiferromagnetic"}, "notes_on_the_results": {"notes": ["The conductivity would be 10% higher without four-phonon scattering, and unchanged in the relaxation-time approximation.", "Our own correction for the longest sound waves, which phono3py's mesh samples poorly, gives 20% of the conductivity.", "Tunnelling isn't calculated again for the mean values without four-phonon scattering, with one isotope of each element and in grains, but is held at 0.40 W/(m K).", "By the fitted force constants, the lowest optical mode at Γ is 141 cm⁻¹, moving the atoms mostly along b, with 78% of its kinetic energy on Mn and 15% on N; and the lowest mode of the waves that double the cell, at q = (0, 1/2, 0), is 111 cm⁻¹, moving the atoms mostly along c, with 65% of its kinetic energy on Mn, 18% on Si and 17% on N.", "A separate calculation of its harmonic spectrum, by frozen waves, found no imaginary mode at its own wavevectors.", "The remaining notes are on the crystal's structure and ground state.", "The crystal lies 7 meV per atom above another structure of this formula, one from our own calculations in space group I-42d.", "Without a U, the gap in r²SCAN of a compound with moments on an open d shell can be several times too narrow."]}, "run_times": {"this_property": ["Drawing of randomly displaced supercells: 2 s on 4 vCPUs (AMD EPYC).", "r²SCAN single point, 90 runs (spin-polarised): from 11 s (64 atoms, 3 k-points) to 43 s (48 atoms, 18 k-points) on 16 vCPUs (AMD EPYC), summing to 31 min.", "PBEsol+U single point (16 atoms, 72 k-points, spin-polarised): 17 s on 4 vCPUs (AMD EPYC).", "PBEsol+U single point (16 atoms, 200 k-points, spin-polarised): 16 s on 16 vCPUs (AMD EPYC).", "PBEsol+U relaxation (16 atoms, 72 k-points, spin-polarised, 6 steps): 13 s on 16 vCPUs (AMD EPYC).", "PBEsol+U single point with band energies, 2 runs (16 atoms, 200 k-points, spin-polarised): 17 s (bands at 20 k-points) and 28 s (bands at 130 k-points) on 16 vCPUs (AMD EPYC).", "PBEsol+U DFPT permittivity and Born charges with their ground state (16 atoms, 72 k-points, 288-point k-mesh for the field's response in a reduced basis, 640-point k-mesh for the sum of the electric susceptibility, spin-polarised): 4.0 min on 16 vCPUs (AMD EPYC).", "phono3py and FourPhonon, phonon Boltzmann transport with three-phonon scattering and randomly sampled four-phonon processes, after a fit of force constants to given forces (16 atoms, 441 three-phonon q-points): 2.9 min on 16 vCPUs (AMD EPYC).", "Together these used 10 vCPU-hours."]}}